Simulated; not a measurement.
{"formula": "FeGaIrO6", "space_group": "P-31c", "property": "electronic permittivity and Born charges", "method": {"name": "HSE06 perturbation theory, with the ions held, on the structure from r²SCAN+U (U = 2.5 eV on Fe), in its magnetic order and averaged over that order's domains", "program": "dft", "known_error": "In our tests of HSE06 on 15 magnetic insulators, beside four in which it gave no value or didn't finish, the electronic permittivity was typically 6% from the measured one, and no crystal's mean error was much over 10%, except in two compounds of Eu, whose values were 20 and 51% too high, but no tested crystal had a moment on a 4d or 5d metal."}, "notes": ["The indices and the reflectance, at normal incidence, hold well below the gap and above the vibrations, and the polarisability is by Clausius and Mossotti's relation. A single permittivity is a mean over directions, and the single index and the reflectance follow from the mean electronic permittivity. The principal indices are listed lowest first, and the birefringence is their spread.", "Tensors have x along a and y in the plane of a and b, and a Born tensor is that of the atom at its site's listed position, with a row for each direction of the field.", "The structure's stability wasn't tested in HSE06.", "The remaining notes are on the crystal's structure and ground state.", "A non-collinear magnetic order, of which none was calculated, may be lower.", "The ground state's band edges weren't searched for again with spin–orbit coupling, so its gap with that may be too wide. The ground state's two gaps alone don't show whether spin–orbit coupling has inverted the bands.", "With spin–orbit coupling a gap in r²SCAN+U is usually too narrow, unless the bands are inverted, so it needn't be nearer the real one than the gap without.", "The magnetic orders were compared without spin–orbit coupling, which is strong on Ir, and can change which is lowest.", "r²SCAN+U can choose the wrong magnetic order, or give one to a crystal that really has none."], "caution": "Some of these results are doubtful; see the notes after them.", "structure": {"cell": {"a": 4.989, "c": 8.651}, "sites": [["Fe", "2b", 0, 0, 0], ["Ga", "2c", "1/3", "2/3", 0.25], ["Ir", "2d", "2/3", "1/3", 0.25], ["O", "12i", 0.0059, 0.3459, 0.6292]], "relaxed_in": "r²SCAN+U (U = 2.5 eV on Fe)", "starting_structure": "a calculated one from the Alexandria database"}, "values": {"electronic_permittivity": 9.72, "refractive_index": 3.12, "principal_refractive_indices": [3.055, 3.15, 3.15], "birefringence": 0.094, "reflectance_below_the_gap": 0.265, "electronic_polarisability_Å3_per_formula_unit": 16.6, "electronic_permittivity_tensor": [[9.92, 0, 0], [0, 9.92, 0], [0, 0, 9.33]], "born_charges_e": [{"site": "Fe", "mean": 5.37, "tensor": [[4.55, -2.2, 0], [2.2, 4.55, 0], [0, 0, 7.01]]}, {"site": "Ga", "mean": 3.42, "tensor": [[4.77, 0, 0], [0, 4.77, 0], [0, 0, 0.72]]}, {"site": "Ir", "mean": 8.43, "tensor": [[8.69, 0, 0], [0, 8.69, 0], [0, 0, 7.91]]}, {"site": "O", "mean": -2.87, "tensor": [[-2.76, -1.22, -0.46], [-0.52, -3.24, -1.18], [-0.23, -1.95, -2.61]]}]}, "ground_state": {"method": "r²SCAN+U", "program": "dft", "energy_above_hull_meV_per_atom": 88, "magnetic_order": "antiferromagnetic"}, "notes_on_the_results": {"notes": ["Where the gap without exact exchange is narrow or closed, as it is here, HSE06's electronic permittivity can be far off.", "Spin–orbit coupling may invert the bands, and these values, which leave it out, could then be far off.", "The remaining notes are on the crystal's structure and ground state.", "In its magnetic order, a distortion strains the crystal by up to 0.3% and shifts atoms by up to 0.02 Å, which is averaged out in the structure that is given.", "The crystal has moments on Ir, which has no U, and in our tests on such compounds so narrow a gap in r²SCAN+U was typically a seventh of HSE06's."]}, "run_times": {"this_property": ["HSE06 single point (36 atoms, 24 k-points, spin-polarised): 13 min on 16 vCPUs (AMD EPYC).", "HSE06 DFPT permittivity and Born charges with their ground state (36 atoms, 24 k-points, further k-points of its own for the field's response, spin-polarised): 30 min on 32 vCPUs (AMD EPYC).", "Together these used 19 vCPU-hours."]}}